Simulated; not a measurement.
{"formula": "Cd3Te2S", "space_group": "P3m1", "property": "quasiparticle band gap", "method": {"name": "G₀W₀ from r²SCAN, without phonons or spin–orbit coupling, but for the values that name the coupling", "program": "dft", "known_error": "In our tests on 16 semiconductors with heavy atoms, none an oxide, G₀W₀ from r²SCAN missed the measured band gap by 0.2 eV on average without spin–orbit coupling, and by 0.13 with it."}, "notes": ["For the gap with spin–orbit coupling, each band edge is moved as the coupling moves it in r²SCAN.", "The DFT code gives the quasiparticle levels, and our own scripts extrapolate them in plane waves and k-points and interpolate them onto a denser mesh of k-points.", "The remaining notes are on the crystal's structure and ground state.", "The ground state's two gaps alone don't show whether spin–orbit coupling has inverted the bands."], "values": {"band_gap_eV": 1.23, "gap_type": "direct", "valence_top_at": "Γ", "conduction_bottom_at": "Γ", "least_direct_gap_eV": 1.23, "numerical_error_eV": 0.07, "quasiparticle_weight_at_valence_top": 0.77, "quasiparticle_weight_at_conduction_bottom": 0.79, "gap_between_the_same_states_in_r²SCAN_eV": 0.6, "gap_between_the_same_states_with_bare_exchange_eV": 5.7, "band_gap_with_spin_orbit_eV": 0.97, "least_direct_gap_with_spin_orbit_eV": 0.97}, "structure": {"cell": {"a": 4.448, "c": 10.931}, "sites": [["Cd", "1a", 0, 0, 0], ["Cd", "1b", "1/3", "2/3", 0.356], ["Cd", "1c", "2/3", "1/3", 0.6456], ["Te", "1a", 0, 0, 0.7436], ["Te", "1b", "1/3", "2/3", 0.0978], ["S", "1c", "2/3", "1/3", 0.4141]], "relaxed_in": "r²SCAN+rVV10", "starting_structure": "a calculated one from the Alexandria database"}, "ground_state": {"method": "r²SCAN+rVV10", "program": "dft", "energy_above_hull_meV_per_atom": 45, "band_gap_eV": 0.55, "band_gap_with_spin_orbit_eV": 0.29, "magnetic_order": "none"}, "notes_on_the_results": {"notes": ["G₀W₀ starts from r²SCAN without rVV10, whose gap on this structure is 0.60 eV.", "On 196 k-points, with the screening and the empty bands cut off at 100 eV, G₀W₀'s gap is an unconverged 1.08 eV. Extrapolating the mesh, from 81 and 196 points, changes that by +0.04 eV. Extrapolating the basis, by runs with harder PAW files and cutoffs of up to 260 eV on a coarser mesh, and by a remainder that is fitted to higher cutoffs in small cells, changes it by +0.11 eV. The numerical error is about ±0.07 eV, mostly from the basis."]}, "run_times": {"this_property": ["G₀W₀@r²SCAN quasiparticle energies with their ground state, 5 runs (6 atoms): from 9 s (4 k-points, 474 bands, 100 eV screening cutoff) to 67 s (4 k-points, 1,832 bands, 260 eV screening cutoff) on 4 vCPUs (AMD EPYC), summing to 2.8 min.", "G₀W₀@r²SCAN quasiparticle energies with their ground state (6 atoms, 81 k-points, 474 bands, 100 eV screening cutoff): 33 s on 16 vCPUs (AMD EPYC).", "G₀W₀@r²SCAN quasiparticle energies with their ground state (6 atoms, 196 k-points, 474 bands, 100 eV screening cutoff): 52 s on 60 vCPUs (AMD EPYC).", "r²SCAN+rVV10 single point with band energies, 2 runs (6 atoms, 144 k-points): 7 s (bands at 20 k-points) and 16 s (bands at 25 k-points) on 4 vCPUs (Intel Xeon 6975P-C).", "r²SCAN single point, 2 runs (6 atoms): 7 s (243 k-points) and 10 s (75 k-points) on 4 vCPUs.", "r²SCAN single point with band energies, 2 runs (6 atoms, 144 k-points): 7 s (bands at 3 k-points) and 10 s (bands at 69 k-points) on 4 vCPUs.", "r²SCAN+SOC single point with band energies (6 atoms, 72 k-points, with a search for the band edges over many further k-points): 12 s on 16 vCPUs (AMD EPYC).", "Together these used 79 vCPU-minutes."]}}